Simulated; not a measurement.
{"formula": "Ta2Cr4C3As3", "space_group": "C2/c", "property": "plasma frequency and Fermi velocity", "method": {"name": "r²SCAN", "program": "The DFT code and BoltzTraP2 26.3.1", "known_error": "In our tests on 28 metals, its plasma frequencies missed the measured ones by 13% in the median and were mostly too high, most of all in the magnets Fe and FeSn, at 1.7 and 2.6 times the measured."}, "notes": ["BoltzTraP2 interpolated the bands from 518 irreducible k-points. The sums over the Fermi surface are at 300 K, without spin–orbit coupling. The plasma frequency is Drude's, unscreened. All electrons are taken to have one mean free path λ, which isn't calculated. Correlations that make electrons heavier are left out.", "These are the figures of the magnetic order that is given, and can change much with that order.", "The remaining notes are on the crystal's structure and ground state.", "r²SCAN puts the magnetic metals Cr, Fe and Co too low in energy beside many of their compounds, so one that has been made can seem unstable, most of all where that element is among its competing phases.", "A non-collinear magnetic order, of which none was calculated, may be lower.", "r²SCAN can give a metal moments that are too large, or that the real one lacks, and can choose the wrong order."], "caution": "The crystal's structure or ground state is in some doubt; see the notes after the results.", "structure": {"cell": {"a": 9.727, "b": 5.586, "c": 11.826, "beta": 106.02}, "sites": [["Ta", "8f", 0.0534, 0.0862, 0.902], ["Cr", "8f", 0.1145, 0.4225, 0.0919], ["Cr", "8f", 0.2165, 0.4138, 0.4086], ["C", "4c", 0.25, 0.25, 0], ["C", "8f", 0.0821, 0.247, 0.5], ["As", "4e", 0, 0.5576, 0.25], ["As", "8f", 0.1785, 0.0956, 0.2495]], "relaxed_in": "r²SCAN", "starting_structure": "a calculated one from the Open Quantum Materials Database"}, "values": {"plasma_frequency_eV": 1.5, "rms_fermi_velocity_1e5_m_per_s": 1.55, "resistivity_times_mean_free_path_1e-16_ohm_m2": 35.8, "lowest_plasma_frequency_eV": 1.28, "highest_plasma_frequency_eV": 1.7, "resistivity_times_mean_free_path_along_best_axis_1e-16_ohm_m2": 30.9, "resistivity_times_mean_free_path_along_worst_axis_1e-16_ohm_m2": 44.9}, "ground_state": {"method": "r²SCAN", "program": "dft", "energy_above_hull_meV_per_atom": 156, "magnetic_order": "antiferromagnetic"}, "notes_on_the_results": {"notes": ["The plasma frequency is 1.70 eV at 7° from c, 1.50 at 7° from the normal to the bc plane and 1.28 along b, with a root mean square of 1.50. On their own k-mesh, these sums have 0.46 states per eV and atom at the Fermi level.", "The resistivity times λ is 30.9 × 10⁻¹⁶ Ω m² at 7° from the normal to the ab plane, 34.4 at 7° from a and 44.9 along b, with a harmonic mean of 35.8.", "The remaining notes are on the crystal's structure and ground state.", "Against the structure on which the magnetic orders were first compared, the lowest one's relaxation strains the crystal by up to 1.6% and shifts atoms by up to 0.06 Å."]}, "run_times": {"this_property": ["r²SCAN single point with band energies, 6 runs (24 atoms, 288 k-points, spin-polarised): from 1.7 min (bands at 82 k-points) to 16 min (bands at 320 k-points) on 16 vCPUs (Intel Xeon), summing to 33 min.", "BoltzTraP2, band interpolation and Boltzmann transport, 3 runs (24 atoms, 14 bands): from 4 s (82 irreducible k-points) to 5 s (199 irreducible k-points) on 4 vCPUs (AMD EPYC), summing to 13 s.", "Together these used 8.9 vCPU-hours."]}}